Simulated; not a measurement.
{"formula": "La6AsP5", "space_group": "C2/m", "property": "plasma frequency and Fermi velocity", "method": {"name": "r²SCAN+rVV10", "program": "The DFT code and BoltzTraP2 26.3.1", "known_error": "In our tests on 28 metals, its plasma frequencies missed the measured ones by 13% in the median and were mostly too high, most of all in the magnets Fe and FeSn, at 1.7 and 2.6 times the measured."}, "caution": "Some of these results are doubtful; see the notes after them.", "structure": {"cell": {"a": 7.436, "b": 12.878, "c": 7.436, "beta": 109.47}, "sites": [["La", "4i", 0.2527, 0, 0.748], ["La", "8j", 0.2478, 0.3317, 0.7484], ["As", "2a", 0, 0, 0], ["P", "2d", 0, 0.5, 0.5], ["P", "4g", 0, 0.3333, 0], ["P", "4h", 0, 0.1662, 0.5]], "relaxed_in": "r²SCAN+rVV10", "starting_structure": "a calculated one from the Alexandria database"}, "values": {"plasma_frequency_eV": null, "rms_fermi_velocity_1e5_m_per_s": null, "resistivity_times_mean_free_path_1e-16_ohm_m2": null}, "ground_state": {"method": "r²SCAN+rVV10", "program": "dft", "energy_above_hull_meV_per_atom": 2, "magnetic_order": "none"}, "notes_on_the_results": {"notes": ["BoltzTraP2 interpolated the bands from 3681 irreducible k-points. The sums over the Fermi surface are at 300 K, without spin–orbit coupling. The plasma frequency is Drude's, unscreened. All electrons are taken to have one mean free path λ, which isn't calculated. Correlations that make electrons heavier are left out. The figures below failed a check, so they are only a guide, and aren't given as values.", "The plasma frequency is 0.27 eV in all directions. The root-mean-square velocity is 2.69 × 10⁵ m/s. On their own k-mesh, these sums have 0.011 states per eV and atom at the Fermi level.", "The resistivity times λ is 2100 × 10⁻¹⁶ Ω m² in all directions. A product of over 999 isn't given as a value, since it is only rough, and the k-mesh's noise can make it far too low.", "With under 0.02 states per eV and atom at the Fermi level the sums are unsure, since the k-meshes may miss or misjudge such small pockets of carriers. The valence and conduction bands overlap by next to nothing, if at all, so the number of carriers depends strongly on the temperature.", "The remaining notes are on the crystal's structure and ground state.", "The ground state's bands, in r²SCAN+rVV10, touch or overlap only slightly, and that functional can close a real gap."]}, "run_times": {"this_property": ["r²SCAN+rVV10 single point with band energies, 10 runs (12 atoms, 135 k-points): from 14 s (bands at 77 k-points) to 2.0 min (bands at 1,840 k-points) on 16 vCPUs (AMD EPYC), summing to 8.8 min.", "BoltzTraP2, band interpolation and Boltzmann transport, 4 runs (12 atoms, 6 bands): from 2 s (77 irreducible k-points) to 7 s (1,241 irreducible k-points) on 4 vCPUs (Intel Xeon), summing to 14 s.", "BoltzTraP2, band interpolation and Boltzmann transport (12 atoms, 6 bands, 3,681 irreducible k-points): 1.8 min on 32 vCPUs (AMD EPYC).", "Together these used 3.3 vCPU-hours."]}}